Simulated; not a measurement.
{"property": "capture of carriers at a defect's level", "host": "diamond", "formula": "C", "space_group": "Fd-3m", "defect": "Cd on a site of C", "symbol": "Cd_C", "level": "(-1/-2)", "series": ["Capture at the levels of Cd_C in diamond", "Capture at the (-1/-2) level of Cd_C in diamond, alone and with a neighbouring defect", "Capture at the (-1/-2) level of defects on a site of C in diamond", "Capture at the (-1/-2) level of Cd on a group-IV site, in several hosts"], "method": "Every value is calculated by DFT, and not measured, in our plane-wave PAW DFT code. Each is under its method's name: the screened hybrid HSE06; DD-r²SCAN, which is r²SCAN with a share of 1/ε∞ = 0.173 of unscreened exact exchange; the middle-range hybrid HISS; or plain r²SCAN, whose gap is too narrow. The cell has 216 sites, on r²SCAN's lattice, with a shifted 2×2×2 k-mesh and smooth cutoffs centred on 390 eV (HSE06, DD-r²SCAN, HISS and r²SCAN). Each charge's start came from a search of many sites, shapes and spins in r²SCAN and HSE06. HSE06 relaxed those starts. To find two states that a downhill path joins, one charge's structure is then given the other charge and relaxed. Each method relaxed both states at those spins, and followed each along the line through the minima, with closed shells kept unpolarised. Lower electronic states were searched for at both minima's structures, and not at the other points. The points take a looser SCF tolerance than the default, which moved a test's energy by under 0.2 meV. Where the carrier leaves its orbital on the defect, the difference of the two curves is extended as a straight line. Levels have Kumagai and Oba's correction (Phys. Rev. B 89, 195205), and count from that method's own band edges. Cross-sections follow Alkauskas, Yan and Van de Walle (Phys. Rev. B 90, 075202), on each method's anharmonic curves. All take HSE06's electron–phonon coupling with the bands within 26 meV of the edge, uncorrected for the cell's charge, and a point charge's Sommerfeld factor at HSE06's harmonic mean mass. That analysis is by our own code. There is no spin–orbit coupling, dispersion term, vibrational entropy or narrowing of the gap by vibrations.", "lab_check": {"result": "This kind missed most of the marks that were set before it was compared with measurements. Only its levels passed. The figures are HSE06's, mostly for Si, Ge and GaN, and no gate oxide or silicon nitride was checked.", "levels": "Passed in HSE06 and DD-r²SCAN, and missed in the other two. 55 of 57 were found, and missed by 0.13 eV on average (10% of the gap), and by up to 0.67. DD-r²SCAN's missed by 0.13, HISS's by 0.18 and r²SCAN's by 0.28. Differences within a host missed by 0.14 eV, which is 90% of their mean size, though those over 0.2 eV had the right sign in 93% of pairs. The only three in oxides (Ga₂O₃ and ZnO) were all about 0.4 eV too shallow (34 to 71% of their depth). HSE06's gaps of GaN and AlN are 8% too narrow, and the other hybrids' 5 to 16% too wide. Oxides' gaps may be further off.", "relaxation_energies": "Missed. 20 were too large by 0.17 eV on average (53% of the measured mean), as an offset and not a factor, and the other hybrids' were larger still. In GaN about 0.07 eV of that comes from how the measured ones are defined. Changes within a host were good to 28%, and those over 0.1 eV had the right sign in 96% of pairs. Ten phonon energies were 37% too low, largely as they leave out the ions beyond the cell.", "light": "Missed. All 16 energies were too low, by 0.45 eV on average (17%; DD-r²SCAN's missed by 12% and HISS's by 11%) and by up to 1.3 in ZnO, though changes over 0.2 eV within a host all had the right sign. Ten widths in GaN were within 11% on average, but their order was unreliable.", "cross_sections": "Missed badly. 30 of 44 got a value. The 16 that release under three times their relaxation energy were off by a median factor of 10, and by up to 10⁵. The other 14 were off by a median factor of about 6,000, and by up to 10¹⁰ or more, nearly all too low, as were all 7 at attractive centres.", "barriers": "Missed. The cross-sections' own had a value for only 11, which missed by 0.02 eV on average, or as much as their size. Of the 16 classical barriers on the curves, 8 were under 0.1 eV, and the rest were 0.12 to 2.3 eV. So a high barrier or a small cross-section here doesn't show that the real capture is slow."}, "known_error": "A random sample, of 69 levels of 25 defects, was repeated in HSE06 in a cell about twice as large, at one k-point. In gaps over 2 eV the levels moved by 0.3% of the gap on average, the relaxation energies by 1.5% of their mean and the barriers by 5% of theirs. In narrower gaps those were 1.3%, 7% and 27%, the last mostly in a few cases. Cross-sections typically moved under twofold, but at worst by over 10⁵ (in Ge). By the later, fuller set of those repeats, about one in nine distances between the minima, and one in seven Huang–Rhys factors, moved by 10% or more. Searching 26 crossings in all coordinates changed their barriers by about 20% of their mean, and lowered 5 by over 0.1 eV. In a small cell, VASP's HSE06 repeated 172 sums of the two relaxation energies to 0.3% of their mean in the wider gaps, and to 0.5% in the narrower. In one more it ended in another electronic state, and was 55% higher. A barrier that rests on an extended curve is rough. Searching 47 defects again, with three times the random moves, found a state that was over 0.1 eV lower at 5 of their 154 stable charges (3%), all in oxides.", "definitions": "Q is the mass-weighted distance along the straight line from the higher charge's minimum (x = 0) to the lower's (x = 1). A charge's relaxation energy is its energy at the other's structure above its own minimum. Its phonon energy is from the cell's curvature along Q about that minimum, and its Huang–Rhys factor counts the phonons in its relaxation. A barrier on the curves is the least classical energy at which the two states meet, with the carrier at its band's edge. Tunnelling or a crossing off the line can make a real activation energy far lower, and a repulsive centre's field adds to it. Marcus's is (released − λ)²/4λ, for the mean relaxation energy λ, where the two are within twofold. A capture is inverted if it releases more than the final charge's relaxation energy. Light's energies are vertical ones, between the level and that band's edge. They're given where they lie in the gap and both charges keep the carrier on the defect, and don't show that it glows. A width is at half height, for a Gaussian. It takes one vibration along the line for all those in the cell, and so is narrower than they would give wherever soft and stiff ones both take part. A cross-section is for direct capture by many phonons alone, into one final structure, and is the coefficient over √(3kT/m), with the density-of-states mass. It leaves out capture through excited or hydrogen-like states, other vibrations, Auger capture and light, so a real one can be far larger. The carrier is taken to be in its band, though many oxides trap holes by themselves. A host's atom between the sites, with an empty site beside it, has sometimes just swung aside by about 1 Å, with its bonds whole. A small v is a vacancy.", "band_gap_eV": {"HSE06": 5.29, "DD-r²SCAN": 5.59, "HISS": 6.02, "r²SCAN": 4.36}, "level_above_valence_band_eV": {"HSE06": 3.48, "DD-r²SCAN": 3.66, "HISS": 3.83, "r²SCAN": 3.07}, "distance_between_the_minima_u½Å": {"HSE06": 0.56, "DD-r²SCAN": 0.53, "HISS": 0.51, "r²SCAN": 0.56}, "longest_move_of_an_atom_Å": {"HSE06": 0.04, "DD-r²SCAN": 0.04, "HISS": 0.03, "r²SCAN": 0.04}, "states": [{"charge": -1, "net_spin_μB": 1, "structure_in_HSE06": "One Cd lies on a 4-fold site of C, with 12 C at 1.90 to 2.60 Å. Only an atom's twelve nearest neighbours are counted, and others may be as near as the last.", "relaxation_energy_eV": {"HSE06": 0.11, "DD-r²SCAN": 0.11, "HISS": 0.12, "r²SCAN": 0.07}, "phonon_energy_meV": {"HSE06": 53, "DD-r²SCAN": 57, "HISS": 60, "r²SCAN": 51}, "Huang_Rhys_factor": {"HSE06": 2.0, "DD-r²SCAN": 1.9, "HISS": 1.9, "r²SCAN": 1.3}}, {"charge": -2, "net_spin_μB": 0, "structure_in_HSE06": "One Cd lies on a 4-fold site of C, with 12 C at 1.91 to 2.58 Å. Only an atom's twelve nearest neighbours are counted, and others may be as near as the last.", "relaxation_energy_eV": {"HSE06": 0.11, "DD-r²SCAN": 0.11, "HISS": 0.12, "r²SCAN": 0.1}, "phonon_energy_meV": {"HSE06": 53, "DD-r²SCAN": 58, "HISS": 61, "r²SCAN": 52}, "Huang_Rhys_factor": {"HSE06": 2.0, "DD-r²SCAN": 1.9, "HISS": 1.9, "r²SCAN": 1.9}}], "electron_capture": {"reaction": "Cd_C(-1) + e⁻ → Cd_C(-2)", "centre": "repulsive", "energy_released_eV": {"HSE06": 1.81, "DD-r²SCAN": 1.93, "HISS": 2.19, "r²SCAN": 1.29}, "barrier_on_the_curves_eV": {"HSE06": "over 2.5", "DD-r²SCAN": "over 2.5", "HISS": "over 2.5", "r²SCAN": "over 2.5"}, "Marcus's_barrier_eV": {"HSE06": "over 2.5", "DD-r²SCAN": "over 2.5", "HISS": "over 2.5", "r²SCAN": "over 2.5"}, "emitted_light_eV": {"HSE06": 1.71, "DD-r²SCAN": 1.82, "HISS": 2.07, "r²SCAN": 1.19}, "its_width_at_0_K_eV": {"HSE06": 0.18, "DD-r²SCAN": 0.18, "HISS": 0.2, "r²SCAN": 0.17}, "absorbed_light_that_frees_the_carrier_eV": {"HSE06": 1.92, "DD-r²SCAN": 2.04, "HISS": 2.3, "r²SCAN": 1.36}, "doubts_on_the_cross_section": "In HSE06 the capture releases over three times its relaxation energy, where one vibration gives far too little, and other routes usually take over.", "direct_multiphonon_cross_section_at_300_K_cm²": {"HSE06": "under 1e-24", "DD-r²SCAN": "under 1e-24", "HISS": "under 1e-24", "r²SCAN": "under 1e-24"}, "in_HSE06": {"coupling_eV_per_u½Å": 0.017, "coupling_taken_at": "Cd_C(-1)", "Sommerfeld_factor_at_300_K": 0.00065}}, "hole_capture": {"reaction": "Cd_C(-2) + h⁺ → Cd_C(-1)", "centre": "attractive", "energy_released_eV": {"HSE06": 3.48, "DD-r²SCAN": 3.66, "HISS": 3.83, "r²SCAN": 3.07}, "barrier_rests_on_an_extended_curve_in": "HSE06, DD-r²SCAN and HISS", "barrier_on_the_curves_eV": {"HSE06": "over 2.5", "DD-r²SCAN": "over 2.5", "HISS": "over 2.5", "r²SCAN": "not found, as the level stops moving"}, "Marcus's_barrier_eV": {"HSE06": "over 2.5", "DD-r²SCAN": "over 2.5", "HISS": "over 2.5", "r²SCAN": "over 2.5"}, "emitted_light_eV": {"HSE06": 3.37, "DD-r²SCAN": 3.55, "HISS": 3.72, "r²SCAN": 3.0}, "its_width_at_0_K_eV": {"HSE06": 0.18, "DD-r²SCAN": 0.19, "HISS": 0.2}, "absorbed_light_that_frees_the_carrier_eV": {"HSE06": 3.59, "DD-r²SCAN": 3.76, "HISS": 3.95, "r²SCAN": 3.16}, "doubts_on_the_cross_section": "In HSE06 the capture releases over three times its relaxation energy, where one vibration gives far too little, and other routes usually take over. The coupling along the line is very weak, as it is where symmetry forbids it, so other vibrations, or a band just past the edge, may carry the capture. An attractive centre often captures much faster through its hydrogen-like states.", "direct_multiphonon_cross_section_at_300_K_cm²": {"HSE06": "under 1e-24", "DD-r²SCAN": "under 1e-24", "HISS": "under 1e-24"}, "in_HSE06": {"coupling_eV_per_u½Å": 0.0033, "coupling_taken_at": "Cd_C(-1)", "Sommerfeld_factor_at_300_K": 32.0}}, "agreement_between_methods": {"the_level_lies": {"in the gap's upper half": "HSE06, DD-r²SCAN, HISS and r²SCAN"}, "the_lower_barrier_on_the_curves_is": {"neither, within 0.05 eV or both too high": "HSE06, DD-r²SCAN and HISS"}, "the_electron's_capture_is": {"inverted": "HSE06, DD-r²SCAN, HISS and r²SCAN"}, "the_hole's_capture_is": {"inverted": "HSE06, DD-r²SCAN, HISS and r²SCAN"}, "range_of_λ_among_the_hybrids_as_percent_of_its_mean": 8}, "atoms_in_HSE06": {"orbital_that_takes_the_carrier": "By Löwdin's projections at x = 0.5 and one k-point, which can make like atoms differ, it has 47% on C4 (mostly p), 9% on Cd1 (mostly d), 6% on C3 (mostly p) and 6% on C1 (mostly p), and 3% on the half of the atoms that is furthest from the defect.", "bonds_and_near_distances_that_change_most_Å_from_-1_to_-2": ["C7–Cd1 2.542 → 2.584", "C5–Cd1 2.542 → 2.584", "C6–Cd1 2.542 → 2.584", "C4–Cd1 1.938 → 1.911", "C5–C3 1.500 → 1.480", "C6–C2 1.499 → 1.480"], "columns": "atom | place at x = 0, in Å from the defect's middle | move to x = 1, in Å | moments at x = 0 and 1, in μB", "nearest_atoms": ["Cd1 | 0.00 0.00 0.00 | -0.02 -0.02 -0.02 | 0.16 0.00", "C1 | 1.07 1.07 -1.15 | 0.01 0.01 0.03 | 0.04 0.00", "C2 | 1.07 -1.15 1.07 | 0.01 0.03 0.01 | 0.04 0.00", "C3 | -1.15 1.07 1.07 | 0.03 0.01 0.01 | 0.04 0.00", "C4 | -1.12 -1.12 -1.12 | -0.01 -0.01 -0.01 | 0.33 0.00", "C5 | -0.06 1.80 1.80 | 0.00 0.01 0.01 | 0.01 0.00", "C6 | 1.80 -0.06 1.80 | 0.01 0.00 0.01 | 0.01 0.00", "C7 | 1.80 1.80 -0.06 | 0.01 0.01 0.00 | 0.01 0.00"]}, "curves_in_HSE06": {"columns": "x | Q in u½Å | the cell's energy in eV above its own minimum, of Cd_C(-1) | of Cd_C(-2). Brackets mark a point that the curve leaves out, as one charge's electrons are changing their state there or before it, and a dash one that wasn't obtained.", "points": ["-5.10 | -2.87 | 2.597 | 3.654", "-3.72 | -2.09 | 1.396 | 2.225", "-2.42 | -1.36 | 0.595 | 1.187", "-1.15 | -0.65 | 0.137 | 0.482", "0.00 | 0.00 | 0.000 | 0.106", "0.25 | 0.14 | 0.006 | 0.060", "0.50 | 0.28 | 0.026 | 0.027", "0.75 | 0.42 | 0.059 | 0.007", "1.00 | 0.56 | 0.106 | 0.000", "2.14 | 1.20 | (0.206) | 0.144", "3.32 | 1.86 | – | 0.609", "4.48 | 2.52 | – | 1.410", "5.68 | 3.19 | – | 2.610"]}, "host_crystal": {"primitive_cell_Å": ["0.0000 1.7799 -1.7799", "-1.7799 -1.7799 0.0000", "0.0000 1.7799 1.7799"], "supercell_matrix": [[-3, 0, 3], [-3, 0, -3], [-3, -6, -3]], "nearest_image_Å": 10.7, "means_over_directions_in_r²SCAN": {"optical_permittivity": 5.78, "static_permittivity": 5.78}, "masses_of_one_band_and_valley_in_HSE06": {"electron": {"density_of_states": 0.48, "harmonic_mean": 0.37}, "hole": {"density_of_states": 0.61, "harmonic_mean": 0.33}}}, "notes_on_the_results": {"notes_with_values_in_HSE06_unless_they_name_another_method": ["In r²SCAN the level stops moving along the line before it reaches the valence band. An excited state, which an extended curve may follow, or other motions could still take it there, so this doesn't show that holes are captured slowly."]}, "run_times": ["HSE06 relaxation and search for lower electronic states in our DFT code, 3 runs (216 atoms): 22 to 28 s each on one H100.", "HSE06 in our DFT code: both charges' relaxations, the points of both curves, and the searches for lower electronic states (216 atoms): 206 s on one H100.", "HSE06 relaxation of the perfect supercell, and band edges in the primitive cell, in our DFT code (216 atoms): 9 s on one H200.", "HSE06 electron–phonon couplings with the band edges in our DFT code (216 atoms): 76 s on one H100.", "DD-r²SCAN in our DFT code: both charges' relaxations, the points of both curves, and the searches for lower electronic states (216 atoms): 235 s on one H100.", "DD-r²SCAN relaxation of the perfect supercell, and band edges in the primitive cell, in our DFT code (216 atoms): 15 s on one H200.", "HISS in our DFT code: both charges' relaxations, the points of both curves, and the searches for lower electronic states (216 atoms): 268 s on one H100.", "HISS relaxation of the perfect supercell, and band edges in the primitive cell, in our DFT code (216 atoms): 27 s on one H200.", "r²SCAN in our DFT code: both charges' relaxations, the points of both curves, and the searches for lower electronic states (216 atoms): 1,067 s on 32 vCPUs (Intel Xeon 6975P-C).", "r²SCAN relaxation of the perfect supercell, and band edges in the primitive cell, in our DFT code (216 atoms): 27 s on 32 vCPUs (Intel Xeon)."]}